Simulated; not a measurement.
{"formula": "Cs2CuRuCl6", "space_group": "P-3m1", "property": "orbital make-up of the electronic states", "method": {"name": "r²SCAN+rVV10, with Löwdin's projections of the states", "program": "our DFT code", "known_error": "In our tests on 61 crystals, our DFT code and VASP agreed within 0.05 eV on a centre and 1 point on a share nine times in ten, but another choice of orbitals often changes a share by 10 to 60% of itself, and typically moves a centre by 0.1 eV, or by 0.3 for an early metal's d and 0.7 for a metal's p."}, "notes": ["Our DFT code projects the states on free atoms' orbitals, made orthogonal by Löwdin's method, and our own script averages over energy, so counts and shares are approximate.", "A shell's centre is the mean energy of the middle 80% of its filled states, over all its element's atoms, and its marks are the means around their 10% and 90% points. Its count includes its share of the bonds, so a formally empty shell has one too.", "Energies are from the Fermi level, and states are counted down to −12 eV, or −17 for Cs 5p and Cl 3p. A shell may have gaps between its marks, so its centre is a mean and needn't be a level. Weight in a distant band can pull a mark far out, and the centre too.", "Densities of states are of both spins, and are converged to about 5%, except beside narrow peaks and in dips. Those at the Fermi level are averaged over about 0.1 eV, so beside a steep edge they take in its tail.", "The empty d shell of Cs isn't projected on, though those of Ca, Sr and Ba are. So the other atoms' figures take in part of that weight, and can read up to about a fifth higher than they would beside one of those three.", "The rest of the states lies in shells that aren't named, such as most elements' outer s, or in no orbital, as between the atoms. Most metals' empty p shells aren't projected on, so their neighbours' counts and shares take in part of that weight.", "These states are calculated without spin–orbit coupling, which would split Cs 5p.", "The remaining notes are on the crystal's structure and ground state.", "r²SCAN binds monovalent Cu in halides too weakly against divalent Cu and the metal, by 0.3 to 0.5 eV for each Cu atom in our tests against measurement. So it makes the real CuCl, CuBr and CuI unstable, and halides with less Cu too stable.", "Without a U, r²SCAN+rVV10 can turn an insulating oxide or halide with moments into a metal.", "r²SCAN+rVV10 can give a metal moments that are too large, or that the real one lacks, and can choose the wrong order."], "caution": "The crystal's structure or ground state is in some doubt; see the notes after the results.", "values": {"filled_shells": {"Cs 5p": {"electrons_per_atom": 6.0, "centre_eV": -7.98, "lower_mark_eV": -8.1, "upper_mark_eV": -7.3}, "Cu 3d": {"electrons_per_atom": 9.7, "centre_eV": -1.14, "lower_mark_eV": -3.4, "upper_mark_eV": -0.3}, "Ru 4d": {"electrons_per_atom": 6.7, "centre_eV": -2.54, "lower_mark_eV": -5.3, "upper_mark_eV": -0.4}, "Cl 3p": {"electrons_per_atom": 5.5, "centre_eV": -3.79, "lower_mark_eV": -5.4, "upper_mark_eV": -1.9}}, "states_at_the_fermi_level_per_eV_per_atom": 0.18, "mean_states_per_eV_per_atom_in_ranges_from_the_fermi_level": {"−1.5 to 0 eV": 0.93, "−0.3 to 0 eV": 0.76, "0 to 0.3 eV": 0.15, "0 to 1.5 eV": 0.072}, "shares_at_the_fermi_level_percent": {"Cu 3d": 38, "Ru 4d": 31, "Cl 3p": 30, "the rest": 2}, "states_at_the_fermi_level_per_eV_per_atom_of_its_element": {"Cu 3d": 0.68, "Ru 4d": 0.54, "Cl 3p": 0.088}}, "structure": {"cell": {"a": 7.141, "c": 5.816}, "sites": [["Cs", "2d", "1/3", "2/3", 0.241], ["Cu", "1a", 0, 0, 0], ["Ru", "1b", 0, 0, 0.5], ["Cl", "6i", 0.1589, 0.8411, 0.7343]], "relaxed_in": "r²SCAN+rVV10", "starting_structure": "a calculated one, made by putting other elements into a structure from the Materials Project or the Crystallography Open Database and relaxing it with the learned potential PET-OMat"}, "ground_state": {"method": "r²SCAN+rVV10", "program": "our DFT code", "energy_above_hull_meV_per_atom": 8, "magnetic_order": "ferromagnetic", "kind_of_order_is_decided_in_this_method": false}, "notes_on_the_results": {"notes": ["Within 1.5 eV of the Fermi level the density of states, per eV and atom and averaged over about 0.1 eV, is highest (1.63) at −1.15 eV. It stays above half of that from −1.28 to −0.78 eV. Unaveraged, it is under 0.002, as in a gap or a very light band, from about +0.55 to +1.45 eV.", "The remaining notes are on the crystal's structure and ground state.", "The magnetic order is undecided, since the lowest states are too close to rank with confidence.", "The Ru ions lie on a symmetry axis and, by a rough count from the net moment, may have their d level partly filled. Uniform strains that split it led to no clearly lower state, but no run started from a Jahn–Teller distortion that alternates from ion to ion. So r²SCAN+rVV10 could have missed a gap that needs such a distortion, or an order of the orbitals or charges.", "The ground state leaves out spin–orbit coupling, which is strong on Ru, and can change or remove the moments, and with them the order and any gap."]}, "run_times": {"this_property": ["Our DFT code, r²SCAN+rVV10 single point with density of states (10 atoms, 6×6×6 k-mesh, 1,452-point k-mesh for the density of states, spin-polarised): 91 s on 16 vCPUs (Intel Xeon)."]}}